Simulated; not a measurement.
{"formula": "Gd2NBr3", "space_group": "P-1", "property": "Mössbauer parameters", "of": {"nucleus": "155Gd"}, "method": {"name": "r²SCAN+rVV10", "program": "dft", "known_error": "In our tests its isomer shifts missed 17 measured ones by 0.02 mm/s on average, of a range of 0.7."}, "notes": ["The parameters are for atoms at rest. Velocities are for the γ ray of 86.5 keV. The coupling is eQVzz, for the ground level's tabulated quadrupole moment Q of +1270 mb (Stone, IAEA, INDC(NDS)-0833, 2021). A site's number counts its element's sites in the structure's order.", "The isomer shift is against a source in SmPd₃, from the density at the nucleus by a straight line that is fitted to the measured shifts of 17 sites. Thirteen of those sites are in closely related silicides, and none is in an oxide. In our tests on three metals, Vzz was 0.4 to 1.6 times the measured one.", "Spin–orbit coupling is left out, which can move the gradients at and beside Gd. In our tests it moved some heavy elements' by next to nothing, and Bi's in Bi₂Se₃ by over half.", "The gradients are those of the magnetic state, whose order, uneven filling of the orbitals or slight distortion can give a site a gradient or an asymmetry that the structure's symmetry forbids.", "Where the asymmetry is near 1, the signs and Vzz's axis say little.", "The remaining notes are on the crystal's structure and ground state.", "The gap of a halide in r²SCAN+rVV10 is typically 25 to 35% too narrow, by our tests.", "r²SCAN+rVV10 can choose the wrong magnetic order, or give one to a crystal that really has none."], "caution": "The crystal's structure or ground state is in some doubt; see the notes after the results.", "structure": {"cell": {"a": 8.231, "b": 8.338, "c": 10.264, "alpha": 107.25, "beta": 103.84, "gamma": 99.24}, "sites": [["Gd", "2i", 0.0725, 0.4182, 0.3566], ["Gd", "2i", 0.2002, 0.2571, 0.6742], ["Gd", "2i", 0.3443, 0.5789, 0.0596], ["Gd", "2i", 0.4073, 0.6601, 0.7291], ["N", "2i", 0.1529, 0.4773, 0.5934], ["N", "2i", 0.4023, 0.4721, 0.8521], ["Br", "2i", 0.035, 0.6394, 0.1731], ["Br", "2i", 0.0731, 0.0698, 0.3629], ["Br", "2i", 0.2237, 0.8167, 0.9113], ["Br", "2i", 0.2255, 0.2558, 0.1122], ["Br", "2i", 0.4291, 0.656, 0.4364], ["Br", "2i", 0.4546, 0.0547, 0.7418]], "relaxed_in": "r²SCAN+rVV10", "starting_structure": "a measured one from the Crystallography Open Database"}, "values": {"sites": {"Gd1": {"isomer_shift_mm_per_s": 0.54, "quadrupole_coupling_mm_per_s": 8.91, "Vzz_1e21_V_per_m2": 20.2, "asymmetry": 0.7, "Vzz_axis": "at 88° to its shortest bond (to N)"}, "Gd2": {"isomer_shift_mm_per_s": 0.52, "quadrupole_coupling_mm_per_s": 10.7, "Vzz_1e21_V_per_m2": 24.3, "asymmetry": 0.52, "Vzz_axis": "at 84° to its shortest bond (to N)"}, "Gd3": {"isomer_shift_mm_per_s": 0.53, "quadrupole_coupling_mm_per_s": 7.74, "Vzz_1e21_V_per_m2": 17.6, "asymmetry": 0.83, "Vzz_axis": "at 80° to its shortest bond (to N)"}, "Gd4": {"isomer_shift_mm_per_s": 0.51, "quadrupole_coupling_mm_per_s": 8.63, "Vzz_1e21_V_per_m2": 19.6, "asymmetry": 0.6, "Vzz_axis": "at 83° to its shortest bond (to N)"}}, "mean_isomer_shift_mm_per_s": 0.53}, "ground_state": {"method": "r²SCAN+rVV10", "program": "dft", "energy_above_hull_meV_per_atom": 0, "magnetic_order": "ferrimagnetic", "kind_of_order_is_decided_in_this_method": false}, "notes_on_the_results": {"notes": ["No hyperfine field is given, since in our tests at Eu and Gd its contact part was 3 to 8 times the whole measured field.", "The remaining notes are on the crystal's structure and ground state.", "The magnetic order is undecided, since the lowest states are too close to rank with confidence. Its opposed Gd moments are equal, as in an antiferromagnet, and it counts as ferrimagnetic only because no symmetry relates their sites."]}, "run_times": {"this_property": ["r²SCAN+rVV10 single point with electric field gradients (24 atoms, 80 k-points, spin-polarised): 3.4 min on 16 vCPUs (AMD EPYC)."]}}